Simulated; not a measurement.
{"formula": "CdFe2O4", "space_group": "Fd-3m", "property": "relaxed structure and ground state", "method": {"name": "PBEsol", "program": "VASP 6.6.1", "in_general": "The crystal is relaxed with density functional theory in VASP, a plane-wave PAW code, using PBEsol, a GGA functional, with spin. DFT starts from a learned potential's guess (PET-MAD or PET-OMat) where that lies near the starting structure, and from the starting structure too where the guess goes far. A few collinear magnetic orders are tried wherever a moment survives, and the relaxation keeps the starting symmetry unless such an order lowers it. All this is at 0 K, for perfectly ordered crystals, without zero-point energy, spin–orbit coupling, a Hubbard U or long-range dispersion forces. VASP gives the energies, forces and stresses, and our own optimiser moves the atoms and the cell, with the stress corrected for the finite cutoff.", "caveats": ["The ground state's runs didn't search the filling of the open d or f shell, so a state of lower energy, perhaps with a gap, may have been missed."]}, "caution": "Some of these results are doubtful; see the notes after them.", "values": {"volume_Å3_per_atom": 10.41, "density_g_per_cm3": 6.57, "formation_energy_eV_per_atom": -1.162, "band_gap_eV": 0.0, "magnetic_order": "ferromagnetic", "net_spin_moment_μB_per_formula_unit": 2.0, "largest_atomic_spin_moment_μB": 0.88}, "structure": {"origin_choice": 2, "cell": {"a": 8.354}, "sites": [["Cd", "8a", 0.125, 0.125, 0.125], ["Fe", "16d", 0.5, 0.5, 0.5], ["O", "32e", 0.2709, 0.2709, 0.2709]], "relaxed_in": "PBEsol", "starting_structure": "a calculated one from the Materials Project", "before_relaxation": {"space_group": "Fd-3m", "origin_choice": 2, "cell": {"a": 8.736}, "sites": [["Cd", "8a", 0.125, 0.125, 0.125], ["Fe", "16d", 0.5, 0.5, 0.5], ["O", "32e", 0.2672, 0.2672, 0.2672]]}}, "notes_on_the_results": {"notes": ["Relaxed CdFe₂O₄: space group Fd-3m, 14 atoms in the primitive cell, 10.41 Å³ per atom, 6.57 g/cm³", "Neighbours: Cd has 4 O at 2.11 Å [CdO₄ tetrahedron]. Fe has 6 O at 1.93 Å [FeO₆ octahedron, angles 79 to 101°]. O has 3 Fe at 1.93 Å and 1 Cd at 2.11 Å. The shortest Fe–Fe distance is 2.95 Å, Cd–Fe 3.46 Å and Cd–Cd 3.62 Å.", "Formation energy: −1.162 eV per atom, from hcp Cd (space group P6_3/mmc), hcp Fe (space group P6_3/mmc, antiferromagnetic in PBEsol, unlike the real metal; PBEsol puts this form 36 meV per atom lower than bcc Fe) and O₂ molecules.", "Magnetism: ferromagnetic, with a net moment of 2.00 μB per formula unit (μ₀M = 0.320 T). The moments within atomic spheres, whose radii are about 0.4 of each atom's shortest bond and so grow with it, are Fe 0.87 μB.", "This is the lowest state found from 18 collinear starts. On one structure close to the final one, rougher runs with fewer k-points give the states these energies in meV per Fe, by the share of Fe–Fe pairs that are opposed: parallel, 0; 1/3 at 2.95 Å and 2/3 at 5.12 Å, +18.7; 2/3 at 2.95 Å and 2/3 at 5.12 Å (1.1 μB on Fe), +23; 2/3 at 2.95 Å and 1/3 at 5.12 Å, +32. With each relaxed and with the full k-points, the best other state lies 10.6 meV per Fe higher.", "The Fe ions lie on a symmetry axis with their d level partly filled. Uniform strains that split it led to no clearly lower state, but no run started from a Jahn–Teller distortion that alternates from ion to ion. So PBEsol could have missed a gap that needs such a distortion, or an order of the orbitals or charges.", "This order strains the crystal by up to 1.3% and shifts atoms by up to 0.03 Å, which is averaged out in the structure above.", "Band gap (PBEsol): none, so it is a metal. The density of states at the Fermi level, averaged over about 0.1 eV, is 1.22 per eV per atom. Its spin polarisation is 100%, in favour of the minority spin. It is a half-metal: the majority spin has a gap of 0.72 eV, with the Fermi level 0.56 eV above the gap's lower edge."]}, "run_times": {"this_calculation": ["VASP, PBEsol single point, 22 runs (14 atoms): from 23 s (5×5×5 k-mesh, light settings) to 12 min (5×5×5 k-mesh, spin-polarised, light settings) on 16 vCPUs, summing to 48 min.", "VASP, PBEsol single point, 7 runs (28 atoms, spin-polarised): from 2.9 min (64 k-points) to 34 min (64 k-points, light settings) on 32 vCPUs, summing to 79 min.", "The learned potential PET-OMat, finite-difference Hessian to precondition DFT's relaxation, 7 runs: from 6 s (14 atoms) to 11 s (28 atoms) on 4 vCPUs (AMD EPYC), summing to 62 s.", "VASP, PBEsol relaxation, 5 runs (14 atoms): from 2.9 min (5×5×5 k-mesh, 5 steps) to 45 min (5×5×5 k-mesh, spin-polarised, 17 steps) on 16 vCPUs, summing to 64 min.", "VASP, PBEsol relaxation, 2 runs (28 atoms, spin-polarised): 18 min (64 k-points, 7 steps) and 22 min (36 k-points, 5 steps) on 32 vCPUs (AMD EPYC).", "VASP, PBEsol single point with band energies (14 atoms, 7×7×7 k-mesh, bands at 170 k-points, spin-polarised): 7.5 min on 16 vCPUs (AMD EPYC).", "Together these used 96 vCPU-hours."]}}